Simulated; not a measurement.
{"formula": "Hf2ZrGeO8", "space_group": "I-42m", "property": "second-order optical susceptibility", "method": {"name": "r²SCAN perturbation theory to third order, for the electrons at low frequency with the ions held", "program": "The DFT code, with our own scripts for the figures over directions", "known_error": "In our tests on 17 crystals with gaps over 1.5 eV in r²SCAN, a main entry was typically 15% from the one measured with infrared light and at worst 3 times it, in NaNO₂, and small entries were far rougher."}, "notes": ["The response has local fields but no excitons, and keeps r²SCAN's own gap, which is about 4.8 eV on its k-mesh, though a mesh can miss the band edges.", "d is half of χ⁽²⁾, in Voigt's notation with x, y and z along a, b and c. Symmetry, and Kleinman's at low frequency, gives the entries that aren't listed, and all change sign in the inverted crystal.", "A powder's d is Kurtz and Perry's root mean square over orientations, which ignores phase matching. The largest d is a size, without its sign.", "Miller's ratio is the powder's d over the cube of the mean linear susceptibility.", "A direction in square brackets is a lattice vector's.", "The values leave out spin–orbit coupling.", "The remaining notes are on the crystal's structure and ground state.", "The gap in r²SCAN is typically 20 to 30% too narrow, by our tests."], "values": {"powder_d_pm_per_V": 2.21, "largest_d_with_pump_and_harmonic_polarised_alike_pm_per_V": 3.02, "light_polarised_for_that_d": "along [221]", "d_pm_per_V": {"d14": 2.62}, "refractive_indices_for_light_polarised": {"across c": 2.171, "along c": 2.099}, "miller_ratio_pm_per_V": 0.047}, "structure": {"cell": {"a": 4.993, "c": 10.47}, "sites": [["Hf", "4d", 0, 0.5, 0.25], ["Zr", "2a", 0, 0, 0], ["Ge", "2b", 0, 0, 0.5], ["O", "8i", 0.1974, 0.1974, 0.1604], ["O", "8i", 0.2137, 0.2137, 0.4108]], "relaxed_in": "r²SCAN", "starting_structure": "a calculated one, made by putting other elements into a structure from the Materials Project or the Crystallography Open Database and relaxing it with the learned potential PET-OMat"}, "ground_state": {"method": "r²SCAN", "program": "dft", "energy_above_hull_meV_per_atom": 11, "magnetic_order": "none"}, "run_times": {"this_property": ["r²SCAN DFPT Raman tensors and χ⁽²⁾ with their ground state (12 atoms, 4×4×4 k-mesh, further k-points of its own for the field's response): 30 s on 16 vCPUs (AMD EPYC)."]}}